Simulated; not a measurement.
{"formula": "BaAgInBi2", "space_group": "I-4m2", "property": "electric field gradients and quadrupole couplings", "method": {"name": "r²SCAN+rVV10", "program": "dft", "known_error": "In our tests on 74 crystals, 83 quadrupole couplings of various elements lay typically 10% from the measured ones, and within 25% four times in five, though small ones can be far off."}, "notes": ["The gradients are for atoms at rest. Vzz is the tensor's principal value of largest size. A coupling is the size of eQVzz/h, for the isotope's tabulated quadrupole moment Q (Stone, IAEA, INDC(NDS)-0833, 2021, and for Bi arXiv:2503.19488). The gradients are calculated with harder PAW data than usual, which can change the gradients at elements other than Bi by about a tenth.", "Spin–orbit coupling is left out, which can move the gradients at and beside In and Bi. In our tests it moved some heavy elements' by next to nothing, and Bi's in Bi₂Se₃ by over half."], "caution": "Some of these results are doubtful; see the notes after them.", "values": {"sites": {"Ba": {"Vzz_1e21_V_per_m2": 2.24, "asymmetry": 0.0, "isotope": "137Ba", "quadrupole_coupling_size_MHz": 12.8, "highest_NQR_line_MHz": 6.38}, "Ag": {"Vzz_1e21_V_per_m2": -2.17, "asymmetry": 0.0}, "In": {"Vzz_1e21_V_per_m2": -1.07, "asymmetry": 0.0, "isotope": "115In", "quadrupole_coupling_size_MHz": 19.9, "highest_NQR_line_MHz": 3.32}, "Bi": {"Vzz_1e21_V_per_m2": -41.6, "asymmetry": 0.96, "Vzz_axis": "at right angles to c", "isotope": "209Bi", "quadrupole_coupling_size_MHz": 425, "highest_NQR_line_MHz": 65.2}}}, "structure": {"cell": {"a": 4.62, "c": 14.67}, "sites": [["Ba", "2a", 0, 0, 0], ["Ag", "2c", 0, 0.5, 0.25], ["In", "2d", 0, 0.5, 0.75], ["Bi", "4e", 0, 0, 0.3808]], "relaxed_in": "r²SCAN+rVV10", "starting_structure": "a calculated one from the Alexandria database"}, "ground_state": {"method": "r²SCAN+rVV10", "program": "dft", "energy_above_hull_meV_per_atom": 65, "magnetic_order": "none"}, "notes_on_the_results": {"notes": ["By Löwdin's projections, Bi's p orbital along the axis of Vzz holds 1.39 electrons, and the two across it 1.13 each on average. These counts move charge from anions to cations, so they compare only between sites with like neighbours, and to about 0.03 electron. In our tests such counts followed large changes of a gradient, but not always those of about 10%.", "At Ba, Ag and In, a coarser mesh of k-points may change the gradient by up to a quarter, or by 0.04 × 10²¹ V/m² where it is small.", "Where the asymmetry is near 1, Vzz's sign and axis say little.", "The remaining notes are on the crystal's structure and ground state.", "Spin–orbit coupling takes the ground state's density of states at the Fermi level from 0.09 to 0.15 per eV per atom."]}, "run_times": {"this_property": ["r²SCAN+rVV10 single point with electric field gradients (5 atoms, 2,700 k-points, 800 eV cutoff): 56 s on 16 vCPUs (AMD EPYC).", "r²SCAN+rVV10 single point with electric field gradients (5 atoms, 1,200 k-points, 800 eV cutoff): 85 s on 4 vCPUs (AMD EPYC).", "r²SCAN+rVV10 single point (5 atoms, 576 k-points): 24 s on 4 vCPUs (AMD EPYC).", "Together these used 22 vCPU-minutes."]}}